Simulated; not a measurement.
{"formula": "Zr2N2S", "space_group": "P6_3/mmc", "property": "electric field gradients and quadrupole couplings", "method": {"name": "r²SCAN", "program": "dft", "known_error": "In our tests on 74 crystals, 83 quadrupole couplings of various elements lay typically 10% from the measured ones, and within 25% four times in five, though small ones can be far off."}, "notes": ["The gradients are for atoms at rest. Vzz is the tensor's principal value of largest size. A coupling is the size of eQVzz/h, for the isotope's tabulated quadrupole moment Q (Stone, IAEA, INDC(NDS)-0833, 2021)."], "values": {"sites": {"Zr": {"Vzz_1e21_V_per_m2": 4.31, "asymmetry": 0.0, "isotope": "91Zr", "quadrupole_coupling_size_MHz": 18.4, "highest_NQR_line_MHz": 5.51}, "N": {"Vzz_1e21_V_per_m2": -0.51, "asymmetry": 0.0, "Vzz_axis": "along c (towards a neighbouring Zr)", "isotope": "14N", "quadrupole_coupling_size_MHz": 0.25, "highest_NQR_line_MHz": 0.188}, "S": {"Vzz_1e21_V_per_m2": 1.81, "asymmetry": 0.0, "isotope": "33S", "quadrupole_coupling_size_MHz": 3.04, "highest_NQR_line_MHz": 1.52}}}, "structure": {"cell": {"a": 3.617, "c": 12.87}, "sites": [["Zr", "4f", "1/3", "2/3", 0.1021], ["N", "4f", "1/3", "2/3", 0.5677], ["S", "2b", 0, 0, 0.25]], "relaxed_in": "r²SCAN", "starting_structure": "a measured one from the Crystallography Open Database"}, "ground_state": {"method": "r²SCAN", "program": "dft", "energy_above_hull_meV_per_atom": 0, "magnetic_order": "none"}, "notes_on_the_results": {"notes": ["By Löwdin's projections, N's p orbital along the axis of Vzz holds 1.42 electrons, and the two across it 1.41 each on average. These counts move charge from anions to cations, so they compare only between sites with like neighbours, and to about 0.03 electron. So small an imbalance says little about the gradient.", "The remaining notes are on the crystal's structure and ground state.", "At its size, the gap in r²SCAN is typically 20 to 40% too narrow, by our tests, and can be under half the real one."]}, "run_times": {"this_property": ["r²SCAN single point with electric field gradients (10 atoms, 300 k-points): 3 s on 4 vCPUs (AMD EPYC).", "r²SCAN single point (10 atoms, 300 k-points): 4 s on 4 vCPUs (AMD EPYC).", "Together these used 28 vCPU-seconds."]}}